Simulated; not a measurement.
{"formula": "CrPd5Ag2", "space_group": "I4/mmm", "property": "electric field gradients and quadrupole couplings", "method": {"name": "r²SCAN", "program": "our DFT code", "known_error": "In our tests on 74 crystals, none a known magnet or with a U, 83 quadrupole couplings lay typically 10% from the measured ones, but small ones can be far off, and in four salts with nearly degenerate d orbitals Fe's Mössbauer splittings were mostly 1.6 to 3 times too large."}, "notes": ["The gradients are for atoms at rest. Vzz is the tensor's principal value of largest size. A coupling is the size of eQVzz/h, for the isotope's tabulated quadrupole moment Q (Stone, IAEA, INDC(NDS)-0833, 2021). A site's number counts its element's sites in the structure's order.", "The gradients are those of the magnetic state, whose order, uneven filling of the orbitals or slight distortion can give a site a gradient or an asymmetry that the structure's symmetry forbids. Where it makes a site's atoms differ, the largest is given. An NQR line leaves out the hyperfine field of that order, which would split it.", "The remaining notes are on the crystal's structure and ground state.", "r²SCAN puts the magnetic metals Cr, Fe and Co too low in energy beside many of their compounds, so one that has been made can seem unstable, most of all where that element is among its competing phases.", "r²SCAN can give a metal moments that are too large, or that the real one lacks, and can choose the wrong order."], "caution": "Some of these results are doubtful; see the notes after them.", "structure": {"cell": {"a": 3.942, "c": 15.829}, "sites": [["Cr", "2a", 0, 0, 0], ["Pd", "2b", 0, 0, 0.5], ["Pd", "8g", 0, 0.5, 0.1198], ["Ag", "4e", 0, 0, 0.2503]], "relaxed_in": "r²SCAN", "starting_structure": "a calculated one from the Alexandria database"}, "values": {"sites": {"Cr": {"Vzz_1e21_V_per_m2": 1.26, "asymmetry": 0.47, "Vzz_axis": "along c", "isotope": "53Cr", "quadrupole_coupling_size_MHz": 4.55, "highest_NQR_line_MHz": 2.36}, "Pd1": {"Vzz_1e21_V_per_m2": -4.68, "asymmetry": 0.03, "isotope": "105Pd", "quadrupole_coupling_size_MHz": 74.8, "highest_NQR_line_MHz": 22.4}, "Pd2": {"Vzz_1e21_V_per_m2": 2.81, "asymmetry": 0.77, "isotope": "105Pd", "quadrupole_coupling_size_MHz": 44.9, "highest_NQR_line_MHz": 12.3}, "Ag": {"Vzz_1e21_V_per_m2": -1.42, "asymmetry": 0.03}}}, "ground_state": {"method": "r²SCAN", "program": "our DFT code", "energy_above_hull_meV_per_atom": 11, "magnetic_order": "antiferromagnetic"}, "notes_on_the_results": {"notes": ["By Löwdin's projections, Cr's d orbitals hold 4.82 electrons, and dxy + dx²−y² − (dxz + dyz)/2 − dz² is +0.07, with z along the axis of Vzz. These counts move charge from anions to cations, so they compare only between sites with like neighbours, and to about 0.03 electron. A positive imbalance makes Vzz more positive, but uneven p orbitals, which aren't counted, often outweigh it.", "The gradient at Pd1 and Pd2 is what is left of large parts that cancel. In our repeats of gradients over 0.3 × 10²¹ V/m² that passed our other checks, our DFT code's and VASP's sizes differed by over a quarter at 3 of 36 sites of Pd and 12 of 55 of Pt.", "At Pd1, Pd2 and Ag, a coarser mesh of k-points may change the gradient by up to a quarter, or by 0.04 × 10²¹ V/m² where it is small."]}, "run_times": {"this_property": ["Our DFT code, r²SCAN single point with electric field gradients, 2 runs (16 atoms, spin-polarised): 51 s (400 k-points) and 1.7 min (768 k-points) on 16 vCPUs (AMD EPYC).", "Our DFT code, r²SCAN single point (16 atoms, 420 k-points, spin-polarised): 71 s on 16 vCPUs (AMD EPYC).", "Together these used 60 vCPU-minutes."]}}